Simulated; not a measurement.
{"formula": "BaAg2GeS4", "space_group": "I-42m", "property": "Seebeck coefficient against doping and temperature", "of": {"carriers": "holes"}, "method": {"name": "Boltzmann equation at a constant relaxation time, on r²SCAN's bands with spin–orbit coupling", "program": "The DFT code and BoltzTraP2 26.3.1"}, "notes": ["BoltzTraP2 interpolated the bands from 96 k-points that symmetry leaves distinct, and misses further points near the edges by about 1 meV.", "Each mass is that of one parabolic band with as many holes and the same conductivity or Seebeck coefficient.", "The values without an axis are for grains of all orientations side by side.", "While one sign of carrier conducts, the coefficient depends on how the relaxation time changes with energy, and not on its length. The second set of values has scattering in proportion to the density of states, which in doped crystals missed measurements by more, nearly always falling short, and sometimes had the wrong sign.", "Doping only moves the Fermi level in the static crystal's bands, which is crude at 10²¹ per cm³. Phonon drag and polarons are left out, and whether the crystal can be so doped or so heated isn't calculated.", "The remaining notes are on the crystal's structure and ground state.", "r²SCAN puts Cu's and Ag's filled d levels too high, so such a compound's gap is typically 0.6 to 1.1 eV too narrow, and can close."], "caution": "Some of these results are doubtful; see the notes after them.", "structure": {"cell": {"a": 6.827, "c": 8.137}, "sites": [["Ag", "4d", 0, 0.5, 0.25], ["Ba", "2a", 0, 0, 0], ["Ge", "2b", 0, 0, 0.5], ["S", "8i", 0.189, 0.189, 0.3447]], "relaxed_in": "r²SCAN", "starting_structure": "a measured one from the Crystallography Open Database"}, "values": {"net_doping_per_cm3": [1e+18, 1e+19, 1e+20, 1e+21], "seebeck_coefficient_microvolt_per_K": {"300 K": [425, 233, 80, 44], "600 K": [519, 323, 147, 74], "900 K": [577, 388, 205, 99]}, "seebeck_coefficient_with_scattering_by_density_of_states_microvolt_per_K": {"300 K": [372, 185, 47, -33], "600 K": [461, 266, 93, -23], "900 K": [487, 316, 130, -5]}, "seebeck_coefficient_by_axis_microvolt_per_K": {"a": {"300 K": [425, 233, 81, 40], "600 K": [519, 323, 146, 69], "900 K": [576, 386, 203, 95]}, "c": {"300 K": [424, 232, 79, 54], "600 K": [519, 323, 148, 89], "900 K": [582, 393, 212, 113]}}, "conductivity_over_relaxation_time_1e18_per_ohm_m_s": {"300 K": [0.048, 0.47, 4.4, 29], "600 K": [0.044, 0.44, 4.1, 28], "900 K": [0.04, 0.39, 3.7, 26]}, "conductivity_over_relaxation_time_by_axis_1e18_per_ohm_m_s": {"a": {"300 K": [0.056, 0.55, 5.1, 33], "600 K": [0.052, 0.51, 4.8, 32], "900 K": [0.047, 0.46, 4.3, 29]}, "c": {"300 K": [0.031, 0.31, 2.8, 20], "600 K": [0.029, 0.29, 2.7, 20], "900 K": [0.026, 0.26, 2.5, 19]}}, "undoped_seebeck_coefficient_microvolt_per_K": {"600 K": -399, "900 K": -286}, "undoped_seebeck_coefficient_with_scattering_by_density_of_states_microvolt_per_K": {"600 K": -773, "900 K": -542}, "undoped_seebeck_coefficient_by_axis_microvolt_per_K": {"a": {"600 K": -390, "900 K": -281}, "c": {"600 K": -431, "900 K": -303}}, "undoped_conductivity_over_relaxation_time_1e18_per_ohm_m_s": {"600 K": 0.00011, "900 K": 0.0059}, "undoped_conductivity_over_relaxation_time_by_axis_1e18_per_ohm_m_s": {"a": {"600 K": 0.00013, "900 K": 0.0069}, "c": {"600 K": 7.7e-05, "900 K": 0.0041}}, "undoped_carriers_of_each_sign_per_cm3": {"600 K": 730000000000000.0, "900 K": 4.2e+16}, "fermi_level_below_the_valence_band_top_eV": {"300 K": [-0.06, 0.0, 0.12, 0.43], "600 K": [-0.18, -0.06, 0.1, 0.4], "900 K": [-0.33, -0.15, 0.06, 0.37]}, "conductivity_mass_in_electron_masses": {"300 K": [0.59, 0.6, 0.65, 0.98], "600 K": [0.64, 0.64, 0.69, 1.0], "900 K": [0.71, 0.71, 0.76, 1.1]}, "seebeck_mass_in_electron_masses": {"300 K": [0.59, 0.59, 0.6, 1.5], "600 K": [0.61, 0.61, 0.64, 1.3], "900 K": [0.68, 0.68, 0.72, 1.2]}, "highest_power_factor_over_relaxation_time_1e10_W_per_m_K2_s": {"300 K": 5.5, "600 K": 15, "900 K": 26}, "doping_at_that_power_factor_per_cm3": {"300 K": 1e+21, "600 K": 1e+21, "900 K": 1e+21}, "seebeck_coefficient_at_that_power_factor_microvolt_per_K": {"300 K": 44, "600 K": 74, "900 K": 99}, "with_a_coefficient_of_at_least_100_microvolt_per_K": {"highest_power_factor_over_relaxation_time_1e10_W_per_m_K2_s": {"300 K": 3.2, "600 K": 9.0, "900 K": 25}, "doping_at_that_power_factor_per_cm3": {"300 K": 4e+19, "600 K": 2e+20, "900 K": 1e+21}, "seebeck_coefficient_at_that_power_factor_microvolt_per_K": {"300 K": 137, "600 K": 101, "900 K": 100}}, "gap_of_these_bands_eV": 1.04}, "ground_state": {"method": "r²SCAN", "program": "dft", "energy_above_hull_meV_per_atom": 0, "magnetic_order": "none"}, "notes_on_the_results": {"notes": ["The bands have a gap of 1.04 eV, against a gap of 1.05 eV without spin–orbit coupling.", "Within 0.3 eV of their top, the valence bands have maxima at the zone-boundary point k = (0, 0, 1) (one valley). Here k is in the reciprocal axes of the conventional cell. Valleys with a barrier of under 15 meV between them count as one.", "The undoped values hang on the gap, and the coefficient above all on the assumption that electrons and holes have the same relaxation time. At 600 and 900 K they hold only for a perfect crystal, since a real one's defects can outnumber so few carriers. At 600 K the coefficient can be tens of μV/K off, since the sums count no state over 18 kT from the Fermi level. At 300 K the gap is too wide for the sums to give them.", "The highest power factor is sought among the dopings of 10¹⁷ to 10²¹ per cm³ that give the coefficient the carriers' own sign, and leave the Fermi level within 0.5 eV of the gap. At 300, 600 and 900 K it is still rising at one of those limits. At 300, 600 and 900 K its coefficient is under 100 μV/K in size, so the carriers' own conduction of heat would leave a poor thermoelectric."], "on_the_method": {"known_error": "In our only tests with gaps over 1 eV in r²SCAN, on three oxides and TiCoSb, whose gaps reach 2.2 eV, it fell short of all 14 measured coefficients, typically by a third."}}, "run_times": {"this_property": ["r²SCAN+SOC single point with band energies, 3 runs (8 atoms, 75 k-points): from 12 s (bands at 27 k-points) to 18 s (bands at 38 k-points) on 16 vCPUs (AMD EPYC), summing to 47 s.", "r²SCAN+SOC single point with band energies (8 atoms, 75 k-points, bands at 3 k-points): 16 s on 4 vCPUs (AMD EPYC).", "BoltzTraP2, band interpolation and Boltzmann transport (8 atoms, 6 bands, 96 irreducible k-points): 9 s on 4 vCPUs (AMD EPYC).", "BoltzTraP2, band interpolation and search for valleys (8 atoms, 6 bands, 96 irreducible k-points): 10 s on 4 vCPUs (AMD EPYC).", "Together these used 15 vCPU-minutes."]}}